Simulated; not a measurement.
{"material": "amorphous Hf₃₆Ta₃₃Si₃₁ oxide", "family": "amorphous high-κ oxides", "design": {"base": "Ta", "second": "Si", "second_percent": 31, "third": "Hf", "third_percent": 36, "fourth": null, "fourth_percent": 0, "nitrogen": 0}, "nominal_atomic_percent": {"Hf": 11.37, "O": 68.4, "Si": 9.79, "Ta": 10.43}, "method": "One cell of this glass, which learned potentials quenched from the melt and DFT then relaxed. One cell's values scatter about the glass's. Springs kept the hot anions from pairing. So fast a quench leaves more disorder than a real glass has, and the composition may really crystallise or unmix. VASP then calculated the cells in r²SCAN+rVV10 at one k-point, without spin. A cell counts as relaxed if no force is over 0.15 eV/Å. A learned potential proposes how the ions follow a strain or a field, and directions in which it slides are pinned. That can leave one cell's modulus a fifth too high. The moduli are Voigt's averages, an upper bound. Neighbours are counted within 1.32 times the cation's usual distance to its three nearest anions, and their means are over the cations. The mean bond length averages each kind of bond's median. The formation energy is from the elements' crystals and molecules, whose runs had their own cutoff and k-meshes, with no correction. The electrons' responses are plain r²SCAN's. The spectrum is of independent electrons on a finer mesh, with the empty bands raised by HSE06's shift. Tauc's line is fitted where α is 30,000 to 200,000 per cm, and no gap is given where it ends well below the cells' lowest transitions. The index is at 633 nm, from ε∞ in a finite field, with that spectrum's dispersion.", "check_against_measurements": {"summary": "Against measurements on dense films and bulk glasses of oxides and oxynitrides, this method's mean error, and its root-mean-square error in a change, were: density 1% low and 5% (45 cases); Young's modulus 18% low and 21% (29 cases); index 1% high and 3% (34 cases); dielectric constant κ 3% low and 37% (76 cases); Tauc gap 13% low and 23% (31 cases, and 1 with no value). Over amorphous materials of all sorts, they were 1% high and 2% for 50 bond lengths, and 1% high and 13% for 53 coordination numbers. No formation energy or thermal conductivity was compared.", "properties": {"density": {"bar": "met", "least_change_taken_as_resolved": "12%"}, "Young's modulus": {"bar": "missed, with an error in a change of 21% (23% among films), against a bar of 11% and 64% for predicting no change", "least_change_taken_as_resolved": "26%"}, "refractive index": {"bar": "missed, with an error in a change of 4.1% among films, against a bar of 3.5% and 19% for predicting no change", "least_change_taken_as_resolved": "7%"}, "dielectric constant κ": {"bar": "missed, with an error in a change of 37% (45% among films), against a bar of 15% and 90% for predicting no change", "least_change_taken_as_resolved": "57%"}, "Tauc gap": {"bar": "missed, with an error in a change of 23%, against a bar of 9% and 39% for predicting no change", "least_change_taken_as_resolved": "26%"}, "mean bond length": {"bar": "missed, with an error in a change of 2.7% among films, against a bar of 2% and 22% for predicting no change", "least_change_taken_as_resolved": "4%"}, "mean coordination number": {"bar": "missed, with an error in a change of 13% (15% among films), against a bar of 10% and 69% for predicting no change", "least_change_taken_as_resolved": "17%"}}}, "atoms_in_the_cell": {"Hf": 11, "O": 67, "Si": 10, "Ta": 10}, "density_g_per_cm3": 6.245, "youngs_modulus_gpa": 80.005, "mean_coordination": 5.194, "mean_bond_length_angstrom": 1.921, "formation_energy_ev_per_atom": -3.206, "bulk_modulus_gpa": 54.844, "shear_modulus_gpa": 31.827, "failures": [], "structure_from_the_learned_potential": {"cubic_cell_side_angstrom": 11.158, "positions_angstrom": {"Hf": [[7.668, 1.347, 10.01], [11.024, 2.583, 3.231], [3.832, 3.034, 2.29], [4.726, 9.051, 1.388], [1.412, 5.432, 3.073], [9.538, 5.38, 1.694], [10.473, 1.727, 8.257], [3.356, 6.062, 0.571], [2.363, 4.644, 9.142], [10.016, 8.2, 3.823], [5.13, 9.549, 6.615]], "O": [[1.92, 6.441, 9.894], [6.712, 2.576, 6.283], [4.727, 10.867, 0.738], [4.985, 4.431, 5.728], [3.064, 0.753, 10.12], [7.86, 4.656, 5.28], [0.264, 1.783, 1.234], [5.724, 0.977, 9.858], [4.377, 3.631, 8.223], [3.875, 1.499, 3.489], [10.253, 8.644, 5.705], [4.316, 2.338, 0.536], [3.587, 9.35, 2.944], [5.126, 6.65, 1.418], [8.244, 8.158, 9.337], [8.175, 7.512, 3.975], [7.572, 1.987, 0.774], [9.124, 3.562, 2.862], [6.955, 3.275, 9.737], [5.877, 8.907, 8.337], [11.005, 4.321, 4.557], [5.667, 3.547, 2.8], [0.71, 3.324, 9.136], [1.94, 3.11, 3.357], [6.39, 11.156, 6.625], [3.728, 10.678, 7.599], [1.553, 6.784, 1.362], [1.943, 4.046, 11.133], [10.072, 10.66, 0.057], [10.133, 6.229, 6.694], [8.268, 1.45, 8.019], [6.246, 8.494, 10.974], [3.235, 4.992, 2.251], [10.039, 4.702, 11.025], [1.509, 8.708, 4.381], [3.665, 8.243, 6.008], [3.437, 8.097, 0.163], [8.682, 0.882, 5.532], [6.74, 5.976, 10.246], [1.259, 7.511, 6.721], [1.157, 0.931, 7.867], [1.418, 9.832, 0.752], [6.498, 8.59, 2.338], [1.737, 9.294, 9.345], [8.234, 10.028, 3.808], [10.509, 9.46, 2.455], [7.749, 10.419, 9.874], [2.251, 6.289, 4.612], [6.108, 8.922, 4.994], [2.852, 10.832, 5.113], [10.123, 10.9, 8.574], [1.513, 11.145, 3.042], [8.71, 7.165, 1.189], [9.864, 2.114, 10.112], [10.674, 6.453, 3.128], [0.552, 1.705, 4.927], [7.509, 4.96, 1.497], [9.888, 0.806, 3.08], [10.731, 8.195, 10.804], [2.544, 4.856, 7.133], [10.547, 8.337, 8.306], [6.682, 5.008, 7.539], [3.191, 2.515, 6.084], [0.172, 4.222, 1.874], [7.374, 1.441, 3.418], [4.206, 5.109, 10.152], [9.944, 3.297, 6.996]], "Si": [[7.143, 8.749, 3.82], [6.547, 4.163, 6.14], [10.839, 7.738, 6.888], [4.509, 0.951, 10.898], [6.89, 9.013, 9.565], [2.376, 9.964, 3.789], [2.283, 7.661, 5.473], [8.549, 0.46, 3.961], [3.769, 3.898, 6.702], [7.46, 1.166, 6.612]], "Ta": [[6.917, 6.796, 0.773], [7.356, 2.986, 2.285], [2.345, 10.944, 8.699], [9.712, 4.652, 5.833], [0.055, 10.879, 1.521], [9.691, 9.428, 9.635], [1.407, 8.137, 10.917], [0.139, 3.32, 11.06], [2.42, 1.501, 4.714], [5.907, 4.607, 9.213]]}}, "structure_relaxed_by_dft": {"cubic_cell_side_angstrom": 11.087, "positions_angstrom": {"Hf": [[7.659, 1.336, 9.964], [10.989, 2.55, 3.233], [3.846, 2.979, 2.346], [4.688, 8.964, 1.369], [1.388, 5.451, 3.056], [9.485, 5.381, 1.712], [10.427, 1.762, 8.171], [3.286, 5.986, 0.57], [2.376, 4.609, 9.041], [9.964, 8.206, 3.863], [5.064, 9.515, 6.546]], "O": [[1.89, 6.416, 9.789], [6.665, 2.57, 6.239], [4.633, 10.79, 0.739], [4.927, 4.412, 5.638], [3.02, 0.825, 10.047], [7.782, 4.619, 5.146], [0.291, 1.781, 1.21], [5.706, 0.969, 9.816], [4.336, 3.634, 8.148], [3.918, 1.421, 3.512], [10.169, 8.689, 5.744], [4.327, 2.347, 0.57], [3.533, 9.182, 2.929], [5.055, 6.619, 1.419], [8.175, 8.072, 9.274], [8.133, 7.421, 4.0], [7.535, 2.02, 0.778], [9.089, 3.549, 2.901], [6.919, 3.239, 9.627], [5.799, 8.816, 8.245], [11.02, 4.294, 4.519], [5.654, 3.552, 2.891], [0.722, 3.293, 9.058], [1.954, 2.96, 3.327], [6.366, 11.077, 6.573], [3.762, 10.728, 7.557], [1.51, 6.743, 1.364], [1.946, 4.08, 11.037], [9.851, 10.633, 0.134], [9.979, 6.236, 6.598], [8.246, 1.435, 7.966], [6.164, 8.441, 10.885], [3.19, 4.918, 2.249], [9.963, 4.71, 10.966], [1.457, 8.594, 4.39], [3.618, 8.158, 6.052], [3.372, 8.037, 0.164], [8.651, 0.871, 5.491], [6.725, 5.945, 10.189], [1.206, 7.392, 6.702], [1.162, 0.962, 7.722], [1.415, 9.883, 0.608], [6.481, 8.504, 2.301], [1.784, 9.224, 9.187], [8.233, 9.911, 3.78], [10.547, 9.365, 2.449], [7.668, 10.34, 9.758], [2.309, 6.205, 4.605], [6.03, 8.88, 4.922], [2.885, 10.668, 5.104], [10.124, 10.859, 8.606], [1.519, 11.046, 3.052], [8.661, 7.153, 1.198], [9.815, 2.133, 10.043], [10.579, 6.427, 3.18], [0.534, 1.662, 4.935], [7.458, 4.951, 1.537], [9.843, 0.788, 3.047], [10.656, 8.195, 10.808], [2.478, 4.801, 7.028], [10.487, 8.252, 8.329], [6.637, 5.016, 7.44], [3.194, 2.451, 6.054], [0.188, 4.203, 1.871], [7.312, 1.379, 3.385], [4.19, 5.101, 10.063], [9.839, 3.328, 6.918]], "Si": [[7.104, 8.65, 3.797], [6.494, 4.154, 6.049], [10.728, 7.705, 6.882], [4.473, 0.962, 10.833], [6.816, 8.931, 9.469], [2.35, 9.833, 3.782], [2.258, 7.552, 5.486], [8.512, 0.431, 3.927], [3.73, 3.864, 6.62], [7.425, 1.168, 6.567]], "Ta": [[6.862, 6.761, 0.799], [7.322, 2.978, 2.32], [2.336, 10.932, 8.612], [9.638, 4.654, 5.713], [0.055, 10.823, 1.484], [9.596, 9.375, 9.624], [1.419, 8.115, 10.74], [0.136, 3.326, 10.99], [2.411, 1.418, 4.7], [5.892, 4.604, 9.13]]}}, "run_times": ["melt and quench on the learned potential PET-MAD-S 1.6 (with VASP's single points, to correct its pressure), 6 runs (98 to 102 atoms): 6,591 to 7,870 s each on 4 vCPUs (AMD EPYC).", "r²SCAN+rVV10 relaxation in VASP, 6 runs (98 to 102 atoms): 286 to 1,588 s each on 16 vCPUs (AMD EPYC, Intel Xeon).", "r²SCAN response to a field in VASP, 4 runs (98 atoms): 1,464 to 3,161 s each on 16 vCPUs (AMD EPYC, Intel Xeon).", "r²SCAN+rVV10 force constants in VASP, 4 runs (98 atoms): 541 to 986 s each on 16 vCPUs (AMD EPYC).", "r²SCAN+rVV10 elastic constants in VASP, 6 runs (98 to 102 atoms): 889 to 1,828 s each on 16 vCPUs (AMD EPYC).", "HSE06 levels in VASP, 4 runs (98 atoms): 165 to 360 s each on 16 vCPUs (AMD EPYC).", "r²SCAN optical spectrum in VASP, 4 runs (98 atoms): 536 to 807 s each on 16 vCPUs (AMD EPYC, Intel Xeon)."]}